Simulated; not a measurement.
{"formula": "HfPdPtAu", "space_group": "I-4m2", "property": "relaxed structure and formation energy", "method": {"name": "r²SCAN", "program": "dft", "known_error": "On alloys and other crystals with few anions or none in our tests, it missed measured formation enthalpies by 0.05 eV per atom and volumes by 1.5% on average. Its competing phases and elements may have used any of our builds. Put on one zero, their energies agreed within 0.13 meV per atom in nine of ten, but about one magnetic run in fifty ended in another state."}, "notes": ["A learned potential took the relaxation's first steps, and DFT finished it. No distortion of lower symmetry was looked for, except any that an order of spins or orbitals brings, so the crystal may be unstable against one.", "The values with spin–orbit coupling rest on a further run, with no atom moved. All the others leave it out.", "The hull is built from a list of measured and predicted phases of these elements, in the same method. Most of those were relaxed by a learned potential and then loosely by DFT, which in a few left the potential's cell as it was.", "In our tests the cohesive energies of 22 transition metals missed by 0.4 eV per atom on average, and a compound carries its elements' errors in proportion.", "The states at the Fermi level are averaged over about 0.1 eV.", "The formation energy is relative to hcp Hf, fcc Pd (ferromagnetic in r²SCAN, unlike the real metal; the moments lower that metal by about 10 meV per Pd atom), fcc Pt and fcc Au.", "Our list of phases has no other structure of this formula, so none was compared."], "structure": {"cell": {"a": 4.06, "c": 8.043}, "sites": [["Hf", "2a", 0, 0, 0], ["Pd", "2c", 0, 0.5, 0.25], ["Pt", "2d", 0, 0.5, 0.75], ["Au", "2b", 0, 0, 0.5]], "relaxed_in": "r²SCAN", "before_relaxation": {"source": "a calculated one from the Alexandria database", "space_group": "I-4m2", "cell": {"a": 4.082, "c": 8.119}, "sites": [["Hf", "2a", 0, 0, 0], ["Pd", "2c", 0, 0.5, 0.25], ["Pt", "2d", 0, 0.5, 0.75], ["Au", "2b", 0, 0, 0.5]]}}, "values": {"formation_energy_eV_per_atom": -0.853, "energy_above_hull_meV_per_atom": 10, "cohesive_energy_eV_per_atom": 5.74, "band_gap_eV": 0.0, "states_at_fermi_level_per_eV_per_atom": 0.28, "unenhanced_sommerfeld_coefficient_mJ_per_K2_per_mol_of_atoms": 0.66, "density_g_per_cm3": 16.96, "volume_Å3_per_atom": 16.57, "magnetic_order": "none", "formation_energy_with_spin_orbit_eV_per_atom": -0.856, "band_gap_with_spin_orbit_eV": 0.0, "states_at_fermi_level_with_spin_orbit_per_eV_per_atom": 0.28, "dimensions_of_bonding": 3, "is_polar": false, "nearest_neighbours_Å": {"Hf–Pd": 2.86, "Hf–Pt": 2.86, "Pd–Au": 2.86}, "neighbours": {"Hf": "4 Pd at 2.86 Å, 4 Pt at 2.86 Å and 4 Au at 2.87 Å [cuboctahedron]", "Pd": "4 Hf at 2.86 Å, 4 Au at 2.86 Å and 4 Pt at 2.87 Å [cuboctahedron]", "Pt": "4 Hf at 2.86 Å, 4 Au at 2.86 Å and 4 Pd at 2.87 Å [cuboctahedron]", "Au": "4 Pd at 2.86 Å, 4 Pt at 2.86 Å and 4 Hf at 2.87 Å [cuboctahedron]"}, "lowest_mixture_of_other_formulas": [{"formula": "HfPd2Pt", "space_group": "P4/mmm", "share_of_atoms": 0.4, "formation_energy_eV_per_atom": -0.983, "structure_is_from": "Alexandria"}, {"formula": "HfAu4", "space_group": "Pnma", "share_of_atoms": 0.25, "formation_energy_eV_per_atom": -0.433, "structure_is_by_analogy": true}, {"formula": "HfPdPt2", "space_group": "P4/mmm", "share_of_atoms": 0.2, "formation_energy_eV_per_atom": -1.077, "structure_is_from": "OQMD"}, {"formula": "HfPtAu", "space_group": "P4/nmm", "share_of_atoms": 0.15, "formation_energy_eV_per_atom": -0.979, "structure_is_from": "OQMD"}], "energy_above_that_mixture_meV_per_atom": 10}, "notes_on_the_results": {"notes": ["No lower state came from starting with parallel spins."]}, "run_times": {"relaxation_and_ground_state": ["The learned potential PET-MAD, first guess at the structure, which DFT may not use (4 atoms): 16 s on 4 vCPUs (AMD EPYC).", "r²SCAN single point, 4 runs (4 atoms): from 6 s (432 k-points, light settings) to 9 s (432 k-points, spin-polarised, light settings) on 4 vCPUs (AMD EPYC), summing to 31 s.", "r²SCAN relaxation (4 atoms, 600 k-points, 5 steps): 17 s on 4 vCPUs (AMD EPYC).", "r²SCAN relaxation (4 atoms, 3,456 k-points, 4 steps): 17 s on 16 vCPUs (AMD EPYC).", "r²SCAN single point with band energies (4 atoms, 800 k-points, bands at 278 k-points): 18 s on 4 vCPUs (AMD EPYC).", "r²SCAN single point with density of states (4 atoms, 2,025 k-points): 16 s on 4 vCPUs (AMD EPYC).", "r²SCAN+SOC single point with density of states (4 atoms, 2,025 k-points): 25 s on 16 vCPUs (AMD EPYC).", "Together these used 18 vCPU-minutes."]}}